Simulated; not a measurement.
{"formula": "Ti3Fe2In", "space_group": "P4/mmm", "property": "magnetic ground state among collinear orders", "method": {"name": "r²SCAN", "program": "dft", "known_error": "On metals of V to Ni other than oxides and halides in our tests, it told rightly whether a magnet has a net moment or is an antiferromagnet in 82 of 96, made strong magnets' net moments 14% too large on average, and gave moments to 13 of 22 that have no magnetic order. Its competing phases and elements may have used any of our builds. Put on one zero, their energies agreed within 0.13 meV per atom in nine of ten, but about one magnetic run in fifty ended in another state."}, "notes": ["The moments are spins alone, and a site's is that within a sphere whose radius is about 0.4 of its atom's shortest bond.", "A label such as Ti1 counts that element's sites, in the structure's order.", "The polarisation is averaged over about 0.1 eV.", "Moments that are too large can reverse the polarisation's sign, as they do in iron.", "r²SCAN puts the magnetic metals Cr, Fe and Co too low in energy beside many of their compounds, so one that has been made can seem unstable, most of all where that element is among its competing phases.", "In our tests r²SCAN made most magnetic metals' net moments too large, a few by over half. A weak moment can be several times too large, and even a large one may not be real."], "caution": "Some of these results are doubtful; see the notes after them.", "structure": {"cell": {"a": 3.077, "c": 9.799}, "sites": [["Ti", "1a", 0, 0, 0], ["Ti", "2g", 0, 0, 0.2939], ["Fe", "2h", 0.5, 0.5, 0.1566], ["In", "1d", 0.5, 0.5, 0.5]], "relaxed_in": "r²SCAN", "starting_structure": "a guess, made by putting other elements into a known structure and scaling its cell"}, "values": {"magnetic_order": "ferrimagnetic", "kind_of_order_is_decided_in_this_method": false, "net_moment_μB_per_formula_unit": 0.9, "magnetisation_T": 0.11, "site_moments_μB": {"Ti1": -0.83, "Ti2": -0.65, "Fe": 1.97, "In": 0.04}, "spin_polarisation_at_fermi_level_percent": 4, "list_of_orders": [{"order": "the ground state's order (spins opposed in all of the Fe–Ti2 pairs at 2.56 Å, all of the Fe–Ti1 pairs at 2.67 Å, none of the Fe–Fe pairs at 3.07 Å, none at 3.08 Å, none of the Ti2–Ti2 pairs at 4.00 Å and none of the Fe–Fe pairs at 6.68 Å)", "energy_meV_per_magnetic_atom": 0}, {"order": "spins opposed in all of the Fe–Ti2 pairs at 2.56 Å, all of the Fe–Ti1 pairs at 2.67 Å, none of the Fe–Fe pairs at 3.07 Å, none at 3.08 Å, all of the Ti2–Ti2 pairs at 4.00 Å and all of the Fe–Fe pairs at 6.68 Å", "energy_meV_per_magnetic_atom": 5.5}, {"order": "spins opposed in all of the Fe–Ti2 pairs at 2.56 Å, all of the Fe–Fe pairs at 3.07 Å, none at 3.08 Å, all of the Ti2–Ti2 pairs at 4.00 Å and all of the Fe–Fe pairs at 6.68 Å (0.7 μB on only 2/3 of the Ti)", "energy_meV_per_magnetic_atom": 84}]}, "ground_state": {"method": "r²SCAN", "program": "dft", "energy_above_hull_meV_per_atom": 26}, "notes_on_the_results": {"notes": ["By their coarse meshes of k-points, the list's energies can be several meV off.", "The magnetic order is undecided, since the lowest states are too close to rank with confidence. One of them has opposed spins and no net moment, and the values are for another.", "This is the lowest state found from 20 collinear starts. The list's distances and energies, per Fe, are from rougher runs with fewer k-points, on the structure relaxed from parallel spins. Some spins of a parallel start turned over by themselves, so there is no relaxed parallel state to compare with. The list leaves out further states, from +136 up."]}}